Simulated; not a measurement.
{"formula": "GeTe", "space_group": "R3m", "property": "a dopant's or impurity's charge states, levels and formation energy", "of": {"defect": "Pt on Ge's site"}, "series": ["Guests on Ge's site in GeTe (R3m)", "Pt on Ge's site in different crystals"], "results": {"r²SCAN+rVV10": {"method": {"name": "r²SCAN+rVV10 supercell at one k-point, searched from several starting structures in PBEsol, corrected for its size, and set against HSE06's band edges, with the energies of the states that are stable or nearly so from a larger supercell of 100 atoms at four k-points", "program": "VASP 6.6.1 for the supercells and the alignment of the band edges, and our DFT code for the host's permittivities, gap in HSE06 and competing phases, with our own scripts for the search, the relaxations and the size correction", "known_error": "As it's run here, against 33 measured levels of 4d and 5d metals on a site (21 in Si or Ge), this method was 0.18 eV off on average, or 14% of the gap (35% at worst), and mostly too high, where guessing mid-gap is 26% off. Any that it didn't find in the gap (5) count as at its edge. That passed our mark. For impurities of all sorts it missed our pass mark in Ge, since it lacked over a fifth of the levels and it often mistook the change from one guest to another: 29 levels were 24% of the gap off on average, and mostly too high. The tests of the method as it's run here weren't blind: the calculation, and our rules for which values count, were refined after results on those cases had been seen, though nothing was fitted to them. Formation energies were checked only for 8 interstitial 3d metals in Si, and were 0.43 eV (16%) from measured ones on average, and mostly too low.", "formation_energies": "They are VASP's, all raised by 0.06 eV, which is our DFT code's difference from it on single points at a charge of −2, each with its own elements. That is because VASP's PAW files here are lighter."}, "values": {"host_band_gap_in_HSE06_eV": 0.72, "stable_charges": null, "transition_levels": [{"charges": "0/-1", "above_valence_band_eV": null, "below_conduction_band_eV": null}, {"charges": "-1/-2", "above_valence_band_eV": null, "below_conduction_band_eV": null}, {"charges": "-2/-4", "above_valence_band_eV": 0.69, "below_conduction_band_eV": 0.03}], "formation_energy_with_fermi_level_at_valence_band_top_eV": {"0": 2.15, "-1": null, "-2": 2.5, "-3": 3.33, "-4": 3.88}, "formation_energy_with_fermi_level_in_mid_gap_eV": null, "growth_for_these_energies": {"favours_the_defect": "most", "chemical_potentials_from_elements_at_0_K_eV": {"Pt": -1.45, "Ge": -0.08}, "in_equilibrium_with": ["elemental Te", "solid PtGeTe (structure by analogy)"]}, "unpaired_electrons": {"0": 0, "-1": 1, "-2": 0, "-4": 0}}, "bader_charges": {"method": "Bader's partition of r²SCAN+rVV10's density in our DFT code, on VASP's structures and spins, in units of e. They are usually much smaller than formal charges.", "by_the_cell's_charge": {"0": {"guest": -0.33, "atom_that_it_replaces": 0.39, "nearest_neighbours": [{"element": "Te", "count": 6, "mean_charge": -0.26, "in_the_perfect_crystal": -0.39}]}, "−2": {"guest": -0.6, "atom_that_it_replaces": 0.39, "nearest_neighbours": [{"element": "Ge", "count": 3, "mean_charge": 0.39, "in_the_perfect_crystal": 0.39}, {"element": "Te", "count": 3, "mean_charge": -0.29, "in_the_perfect_crystal": -0.39}]}, "−4": {"guest": -0.77, "atom_that_it_replaces": 0.39, "nearest_neighbours": [{"element": "Ge", "count": 3, "mean_charge": 0.36, "in_the_perfect_crystal": 0.39}, {"element": "Te", "count": 3, "mean_charge": -0.37, "in_the_perfect_crystal": -0.39}]}}}, "second_code": {"method": "Our DFT code repeated the stable states in r²SCAN+rVV10 as single points on VASP's structures and spins, with its own PAW files and its own energies of the elements. It then searched each for a lower electronic state, with the spin free and the atoms held. The structures, the band edges, any change in a larger supercell and any hydrogen-like estimate are taken from the first calculation, so those aren't checked.", "levels_above_valence_band": {"(−2/−4)": {"VASP_eV": 0.69, "dft_eV": 0.7, "difference_as_percent_of_the_gap": 1.1}}, "search_by_charge": {"0": "It found no state more than 0.05 eV lower.", "−2": "It found no state more than 0.05 eV lower.", "−4": "It found no state more than 0.05 eV lower."}}}, "HSE06": {"method": {"name": "HSE06 supercell at one k-point, with the atoms relaxed from where r²SCAN+rVV10 left them after a search in PBEsol, and corrected for its size, with r²SCAN+rVV10's changes of energy in a larger supercell of 100 atoms at four k-points", "program": "Our DFT code, after the semilocal runs in VASP 6.6.1, with our own scripts for the search, the relaxations and the size correction", "known_error": "As it's run here, against 33 measured levels of 4d and 5d metals on a site (21 in Si or Ge), this method was 0.12 eV off on average, or 10% of the gap (32% at worst), and mostly too high, where guessing mid-gap is 26% off. Any that it didn't find in the gap (6) count as at its edge. That passed our mark. For impurities of all sorts it missed our pass mark in Ge, since it lacked over a fifth of the levels and it often mistook the change from one guest to another: 30 levels were 24% of the gap off on average, and mostly too high. The tests of the method as it's run here weren't blind: the calculation, and our rules for which values count, were refined after results on those cases had been seen, though nothing was fitted to them."}, "values": {"host_band_gap_eV": 0.72, "stable_charges": null, "transition_levels": [{"charges": "0/-2", "above_valence_band_eV": null, "below_conduction_band_eV": null}]}}, "DD-RSH-CAM": {"method": {"name": "DD-RSH-CAM supercell at one k-point, with the atoms relaxed from where r²SCAN+rVV10 left them after a search in PBEsol, and corrected for its size, with r²SCAN+rVV10's changes of energy in a larger supercell of 100 atoms at four k-points", "program": "Our DFT code, after the semilocal runs in VASP 6.6.1, with our own scripts for the search, the relaxations and the size correction", "known_error": "As it's run here, against 31 measured levels of 4d and 5d metals on a site (21 in Si or Ge), this method was 0.17 eV off on average, or 13% of the gap (32% at worst), and mostly too high, where guessing mid-gap is 25% off. Any that it didn't find in the gap (6) count as at its edge. That passed our mark. It gave no value for 2 more. For impurities of all sorts it missed our pass mark in Ge, since it lacked over a fifth of the levels and it often mistook the change from one guest to another: 30 levels were 23% of the gap off on average, and mostly too high. The tests of the method as it's run here weren't blind: the calculation, and our rules for which values count, were refined after results on those cases had been seen, though nothing was fitted to them."}, "values": {"host_band_gap_eV": 0.54, "stable_charges": null, "transition_levels": [{"charges": "0/-2", "above_valence_band_eV": null, "below_conduction_band_eV": null}]}}}, "explaining_quantities": {"about": "These are for the first supercell, and the charges that came out stable, except those whose energy is only an estimate. Each functional relaxes from the last one's structure, and stops once it's predicted to gain under 8 meV more (16 in r²SCAN, after its first step), so distances may be a few hundredths of an Å off its own minimum, or still the last one's. One k-point can split bonds that should be equal, by as much as 6% for a soft centre in a narrow gap, and so a splitting of that size doesn't show a real distortion. A guest's move off its site may be false too. Orbitals are Kohn–Sham ones at the supercell's one k-point, which misses the band edges, and count from that functional's own valence-band top with no correction for the cell's charge, so they aren't transition levels. The nearest atoms needn't all be bonded.", "host_band_edges_on_r²SCAN+rVV10's_structure_with_the_mean_potentials_aligned": {"r²SCAN+rVV10": {"valence_band_top_eV": 0.0}, "HSE06": {"valence_band_top_eV": -0.11, "conduction_band_bottom_eV": 0.61}}, "host_static_permittivity_in_r²SCAN_principal_values": [39.2, 105.8, 105.8], "r²SCAN+rVV10": {"moments_and_shares": "within VASP's atomic spheres", "nearest_atoms_of_the_replaced_atom_Å": {"Te": [2.8, 2.86, 2.86, 3.17, 3.18, 3.23]}, "by_charge": {"0": {"is_settled": false, "nearest_atoms_Å": {"Te": [2.72, 2.72, 2.73, 2.81, 2.95, 3.18]}, "guest_off_its_site_Å": 0.2, "largest_move_of_a_host_atom_Å": 0.34, "the_cell's_moment_μB": 0, "highest_filled_orbital": {"eV": -0.2, "percent_on_the_guest": 33}, "lowest_empty_orbital": {"percent_on_the_guest": 28}}, "-2": {"is_settled": false, "nearest_atoms_Å": {"Ge": [2.59, 2.79, 2.8], "Te": [2.64, 2.64, 2.69, 3.24]}, "guest_off_its_site_Å": 2.11, "largest_move_of_a_host_atom_Å": 0.24, "the_cell's_moment_μB": 0, "highest_filled_orbital": {"eV": -0.25, "percent_on_the_guest": 17}, "lowest_empty_orbital": {"eV": 0.7, "percent_on_the_guest": 9}}, "-4": {"is_settled": false, "nearest_atoms_Å": {"Ge": [2.43, 2.55, 2.55], "Te": [2.67, 2.67, 2.96]}, "guest_off_its_site_Å": 2.25, "largest_move_of_a_host_atom_Å": 0.56, "the_cell's_moment_μB": 0, "highest_filled_orbital": {"eV": 0.09, "percent_on_the_guest": 12}, "lowest_empty_orbital": {"eV": 0.7, "percent_on_the_guest": 1}}}}, "HSE06": {"moments_and_shares": "Hirshfeld's and Voronoi's, in our DFT code", "nearest_atoms_of_the_replaced_atom_Å": {"Te": [2.8, 2.86, 2.86, 3.18, 3.18, 3.23]}, "by_charge": {"0": {"is_settled": false, "nearest_atoms_Å": {"Te": [2.68, 2.68, 2.69, 2.75, 3.0, 3.24]}, "guest_off_its_site_Å": 0.2, "largest_move_of_a_host_atom_Å": 0.4, "the_cell's_moment_μB": 0, "highest_filled_orbital": {"eV": -0.33, "percent_on_the_guest": 14}, "lowest_empty_orbital": {"percent_on_the_guest": 15}}, "-2": {"is_settled": false, "nearest_atoms_Å": {"Te": [2.63, 2.63, 2.67], "Ge": [2.64, 2.85, 2.87]}, "guest_off_its_site_Å": 1.97, "largest_move_of_a_host_atom_Å": 0.24, "the_cell's_moment_μB": 0, "highest_filled_orbital": {"eV": -0.32, "percent_on_the_guest": 10}, "lowest_empty_orbital": {"eV": 1.03, "percent_on_the_guest": 1}}}}, "DD-RSH-CAM": {"moments_and_shares": "Hirshfeld's and Voronoi's, in our DFT code", "nearest_atoms_of_the_replaced_atom_Å": {"Te": [2.81, 2.87, 2.87, 3.17, 3.17, 3.22]}, "by_charge": {"0": {"is_settled": false, "nearest_atoms_Å": {"Te": [2.68, 2.69, 2.7, 2.78, 2.97, 3.18]}, "guest_off_its_site_Å": 0.17, "largest_move_of_a_host_atom_Å": 0.39, "the_cell's_moment_μB": 0, "highest_filled_orbital": {"eV": -0.36, "percent_on_the_guest": 13}, "lowest_empty_orbital": {"eV": 0.29, "percent_on_the_guest": 15}}, "-2": {"is_settled": false, "nearest_atoms_Å": {"Ge": [2.61, 2.8, 2.82], "Te": [2.65, 2.66, 2.71]}, "guest_off_its_site_Å": 2.08, "largest_move_of_a_host_atom_Å": 0.26, "the_cell's_moment_μB": 0, "highest_filled_orbital": {"eV": -0.33, "percent_on_the_guest": 8}, "lowest_empty_orbital": {"eV": 0.78, "percent_on_the_guest": 5}}}}}, "structure": {"host": {"relaxed_in": "r²SCAN+rVV10", "relaxed_by": "our DFT code", "cell": {"a": 4.171, "c": 10.808}, "sites": [["Ge", "3a", 0, 0, 0], ["Te", "3a", 0, 0, 0.4678]], "starting_structure": "a calculated one from the Materials Project"}, "defect_in_r²SCAN+rVV10": {"supercell_vectors_Å": [[0.0, 0.0, -10.808], [10.428, 6.021, -3.603], [0.0, -12.042, -3.603]], "the_16_nearest_atoms_from_the_guest_by_charge_Å": {"0, not settled": [["Te", -1.91, -1.17, 1.54], ["Te", 1.88, 0.98, -1.71], ["Te", 1.95, -1.16, 1.52], ["Te", -1.93, 1.01, -1.78], ["Te", -0.01, 2.4, 1.71], ["Te", 0.01, -2.53, -1.94], ["Ge", 2.01, 3.56, 0.21], ["Ge", -0.01, 2.3, -3.39], ["Ge", 4.14, -0.1, 0.15], ["Ge", -2.1, 3.57, 0.22], ["Ge", 2.06, -1.32, -3.39], ["Ge", -4.19, -0.06, 0.16], ["Ge", 2.03, -3.69, 0.18], ["Ge", -1.99, -1.27, -3.49], ["Ge", -2.04, -3.69, 0.18], ["Ge", -2.09, 1.07, 3.76]], "-2, not settled": [["Ge", 1.79, 1.04, 1.55], ["Te", 2.14, -1.38, -0.69], ["Te", -0.13, 2.55, -0.69], ["Te", -2.29, -1.31, -0.54], ["Ge", -0.24, -2.37, 1.45], ["Ge", -2.18, 0.99, 1.45], ["Te", -0.16, -0.08, 3.23], ["Ge", 4.04, -0.09, -2.2], ["Ge", 1.94, 3.54, -2.2], ["Te", 4.0, 2.32, -0.55], ["Ge", 1.86, -3.72, -2.21], ["Ge", -2.29, 3.48, -2.2], ["Te", 1.91, 1.11, -4.17], ["Te", -0.12, -2.49, -4.14], ["Te", -2.22, 1.15, -4.13], ["Te", -0.1, -4.83, -0.57]], "-4, not settled": [["Ge", 1.83, 1.05, 1.21], ["Ge", -0.36, -2.15, 1.31], ["Ge", -2.05, 0.77, 1.31], ["Te", -0.28, 2.52, -0.84], ["Te", 2.04, -1.5, -0.84], ["Te", -2.5, -1.44, -0.67], ["Te", -0.51, -0.29, 3.42], ["Te", 3.78, 2.18, -0.69], ["Ge", 3.89, -0.22, -2.41], ["Ge", 1.76, 3.48, -2.41], ["Te", 1.71, 0.99, -4.21], ["Ge", -2.5, 3.36, -2.33], ["Ge", 1.66, -3.85, -2.33], ["Te", 1.68, 3.39, 3.01], ["Te", 3.78, -0.24, 3.01], ["Ge", 3.8, -2.67, 1.39]]}}}, "notes": {"on all the methods": ["Charges from +4 to −4 were calculated, in a supercell of 50 atoms whose images lie 10.8 Å apart. There, at one mean-value k-point, away from Γ, VASP relaxed 126 defect structures with PBEsol, and then, with r²SCAN+rVV10, the best at each charge that the defect held. A relaxation stops, often at its first step in the second functional, once it is predicted to gain under 4 meV more in the first or 8 meV in the second (16 after its first step), and that gain is counted. One that runs out of steps may have up to 50 meV left. The size correction (after Kumagai and Oba) uses a static permittivity of 39 to 106 by axis. Of the structures in PBEsol, 68 began from random distortions, at charges of +2, +1, 0, −1, −2, −3 and −4, and twelve of these came to no usable end. Where PBEsol left other forms near the best there, the lowest few were relaxed in r²SCAN+rVV10 too. Last, four in PBEsol began from the best structure of a nearby charge. That stage found no clearly lower state that is counted.", "Only the nearest neighbours are listed, so longer bonds may be left out.", "Every value leaves out spin–orbit coupling, which in r²SCAN+rVV10 narrows the host's gap by 0.10 eV (20%). It is strong in the 5d shell of Pt, so any level or spin that involves that shell is less sure.", "The host was relaxed with its symmetry kept. On a coarser k-mesh that both codes took, VASP's gap with the supercell's PAW files differs from our DFT code's in HSE06 by −0.020 eV (−2.7%), and in DD-RSH-CAM by +0.030 eV (+5.5%).", "DD-RSH-CAM's share of exact exchange comes from the electronic permittivity in r²SCAN, and wasn't made self-consistent. Fitted to the screening in the random-phase approximation on r²SCAN's bands, its inverse range is 1.21 Å⁻¹.", "The search can still miss a lower structure. In 91 settled defects of a random sample, twelve further random starting structures at each charge that they held lowered the least energy at some Fermi level by over 0.1 eV in 11, in r²SCAN's first supercell. The median of those falls was 0.4 eV (17% of the gap), and the largest 1.9 eV. Counting unstable charges too, 27 of 424 states fell by over 0.1 eV. This record's values include no such further random structures.", "To scale any error here, 0.1 eV is 14% of this crystal's gap in HSE06. The tests and other runs of ours that the methods' notes cite mostly used earlier builds of the programs."], "on r²SCAN+rVV10": ["Aligned by the mean electrostatic potential, HSE06's valence-band top lies 0.11 eV below r²SCAN+rVV10's, and its conduction-band bottom 0.09 eV above r²SCAN+rVV10's, whose gap is 0.52 eV with the supercell's settings. Unless it is said below, a deep level stays put while those edges move, so its depth changes by that edge's shift.", "With r²SCAN+rVV10, VASP also relaxed the states that are stable or nearly so in a larger supercell, of 100 atoms whose images lie 14.0 Å apart, and corrected them likewise. That changed their energies by −0.09 eV at +1, −0.04 eV at 0, +0.02 eV at −1, +0.08 eV at −2 and +0.20 eV at −4. In that cell they and the perfect crystal were last relaxed with four k-points in place of one, which by itself changed their energies by up to 0.19 eV, except that a state with a trapped or a widely spread carrier kept one, and takes that change from a state without it. One k-point had distorted the perfect crystal there, by 0.06 Å (root mean square), which the four undid. The first supercell keeps such a distortion, of 0.04 Å in r²SCAN+rVV10, so its structures are less sure. One more state was run in that cell, but at a charge of −3, a carrier that was held in the first cell didn't stay localised there by our test, which can be too strict, so its energy is less sure. The results include those changes, while the structures and the relaxation that follows a capture are the first cell's. Any other charge takes the change of the nearest one that was repeated. Counting from the valence-band top, the first cell alone gave (0/−2) at 0.11 eV; (−2/−4) at 0.64 eV. Not all of that is settled.", "Where one more hole or electron leaves the structure and the other spins much as they were, the number of such carriers that are taken to move with their band edge grows by at most one, and beyond the stable charges it doesn't fall. ", "The level (−2/−4) takes more than one electron at once (negative U), and there the charge −3 lies 0.14 eV higher. At a charge of 0 the hole has a wide orbital made of the band's own states, so that hole's energy is counted from the valence-band top, and moves with it from r²SCAN to HSE06.", "At a charge of 0, it has 6 Te at 2.72 to 3.18 Å, where Ge had 6 Te at 2.81 to 3.23 Å. At a charge of −2, it has 3 Ge at 2.59 to 2.80 Å and 3 Te at 2.64 to 2.69 Å, where Ge had 6 Te at 2.81 to 3.23 Å (of which 3 Te are now 4.72 to 4.83 Å away), and lies 2.1 Å off the site. At a charge of −4, it has 3 Ge at 2.43 to 2.55 Å and 3 Te at 2.67 to 2.96 Å, where Ge had 6 Te at 2.81 to 3.23 Å (of which 3 Te are now 4.65 to 4.96 Å away), and lies 2.3 Å off the site.", "The following capture's numbers are only for information, and aren't settled, since the energy of one of its two charges isn't. At a charge of 0 the defect can capture an electron from the conduction-band bottom, which frees 0.51 eV. The atoms then move, by 3.4 amu^½ Å in mass-weighted distance, and give 0.09 eV to phonons, so the emission peaks at 0.42 eV. They relax too little within the cell for the phonons' energy to be told from noise, but by a classical estimate the band is 0.16 eV wide at half its height at 300 K. As it came, that energy is 11 meV, for a Huang–Rhys factor of 7.8, which is only for information. The two states' parabolas cross 0.52 eV up, which is the classical barrier to capture without light. Any error in HSE06's gap passes into these energies. This capture is at the level (0/−1), 0.21 eV above the valence-band top and 0.51 eV below the conduction-band bottom. That isn't among the levels above, since the state at a charge of −1 misses being stable by 0.03 eV where it comes nearest. In that state, with one unpaired electron and 42% of the atoms' spin on one Pt, it has 6 Te at 2.71 to 3.11 Å, where Ge had 6 Te at 2.81 to 3.23 Å.", "Where Pt has a partly filled d or f shell, its levels are less sure, since r²SCAN misplaces such a shell. At a charge of +1 the defect misses being stable only because an empty level with a wide orbital is taken to move with the valence-band top. If that level is really the defect's own, the defect may turn positive in the gap after all. That near the conduction-band bottom, and at so high a charge, (−2/−4) may not lie in the gap at all, given the error of the correction for the cell's size.", "The charge −1 may be stable, since it gives way only to a state with a further hole in a wide orbital, which so small a cell favours. So its energy and levels aren't settled. That charge may be the lowest in mid-gap, so the energy there isn't settled.", "These numbers aren't settled, and are only for information. The charges that came out stable are 0, −2 and −4. With the Fermi level at the valence-band top, the formation energy came out at 2.36 eV at a charge of −1. Counted from the valence-band top, the runs put the level (0/−2) at 0.18 eV. In mid-gap the formation energy came out at 1.78 eV.", "With the Fermi level at the valence-band top, the formation energy is 2.50 eV at a charge of +2 and 2.26 eV at +1. By these runs those charges are never stable, and in a larger cell the defect may not keep them.", "The level (−2/−4) lies inside r²SCAN's own conduction band, and would leave the gap if it moved with that edge to HSE06's.", "The chemical potentials rest on energies at 0 K in r²SCAN+rVV10, by our DFT code, of the elements, the host and any competing phases, each relaxed within its symmetry and searched for lower magnetic states in small cells. Those phases were picked from lists of known and predicted crystals by earlier calculations and learned potentials' estimates, so one may have been missed. Unmeasured cells that seem to be only the host with a little of the guest weren't counted.", "The potentials depend on a compound of which our lists have no measured structure. If it isn't really so stable, the defect would usually cost less.", "At a charge of −2 and −4 it has moved so far that it is really an interstitial beside a vacancy."], "on HSE06": ["Our DFT code then relaxed the perfect cell and eight of the defect's structures in HSE06, on the same lattice but without dispersion forces. The perfect cell's atoms moved by up to 0.01 Å, which gained 0.01 eV, and the defect's structures were given the same moves beforehand. The valence-band top and the gap of 0.72 eV are HSE06's by our DFT code for the crystal's own cell, whose atoms were relaxed likewise, but on a k-mesh and with its symmetry kept. That hardly changed the gap.", "A carrier that is widely spread in r²SCAN isn't shown to be localised in the hybrid. In so small a cell such a hole's exchange with itself and the size correction tend to make its level too deep, and it may really be shallow. The levels beside a charge of 0 aren't settled.", "At each structure's end our DFT code searched for a lower electronic state, with the net spin free. The atoms were held in that search, so it can miss a state that is lower only once they have moved. For the states that count it found none more than 0.03 eV lower.", "With r²SCAN+rVV10, VASP also relaxed the states that are stable or nearly so in a larger supercell, of 100 atoms whose images lie 14.0 Å apart, and corrected them likewise. That changed their energies by −0.09 eV at +1, −0.04 eV at 0, +0.02 eV at −1, +0.08 eV at −2 and +0.20 eV at −4. In that cell they and the perfect crystal were last relaxed with four k-points in place of one, which by itself changed their energies by up to 0.19 eV, except that a state with a trapped or a widely spread carrier kept one, and takes that change from a state without it. One k-point had distorted the perfect crystal there, by 0.06 Å (root mean square), which the four undid. The first supercell keeps such a distortion, of 0.04 Å in r²SCAN+rVV10, so its structures are less sure. One more state was run in that cell, but at a charge of −3, a carrier that was held in the first cell didn't stay localised there by our test, which can be too strict, so its energy is less sure. HSE06 wasn't run in that cell, and its energies at those charges are given the same changes. Any other charge takes the change of the nearest one that was repeated.", "As the Fermi level rises through the gap, the defect's charge seems to go from 0 to −2. (0/−2) isn't settled, and came out 0.20 eV above the valence-band top and 0.52 eV below the conduction-band bottom. It takes more than one electron at once (negative U), and there the charge −1 lies 0.18 eV higher. No positive state was found to be stable in the gap (though the crossing (+1/0) lies only 0.11 eV inside the valence band).", "Counting from the valence-band top, the study from r²SCAN+rVV10's energies, in the same gap, has (0/−2) at 0.18 eV; (−2/−4) at 0.69 eV. Not all of that study's levels are settled.", "At a charge of 0, it has 6 Te at 2.68 to 3.24 Å, where Ge had 6 Te at 2.81 to 3.24 Å. At a charge of −2, it has 3 Te at 2.63 to 2.67 Å and 3 Ge at 2.64 to 2.87 Å, where Ge had 6 Te at 2.81 to 3.24 Å (of which 3 Te are now 4.64 to 4.75 Å away), and lies 2.0 Å off the site.", "The defect's own relaxation in HSE06 gained 0.04 eV at +2, 0.03 eV at +1, 0.05 eV at 0, 0.03 eV at −1, 0.05 eV at −2, 0.06 eV at −3 and 0.04 eV at −4.", "The following capture's numbers are only for information, and aren't settled, since one of its two states isn't counted as stable. At a charge of −1 the defect can capture a hole from the valence-band top, which frees 0.37 eV. The atoms then move, by 4.3 amu^½ Å in mass-weighted distance, and give 0.15 eV to phonons, so the emission peaks at 0.22 eV. Of that relaxation, 0.02 eV is the correction for the cell's size, mostly for the ions' polarisation beyond it. The motion and its forces are only those within the cell. By the forces that set off that motion, the phonons' mean energy is 8 meV, and so the Huang–Rhys factor is 19. That makes the band 0.08 eV wide at half its height in the cold, and 0.21 eV at 300 K. The two states' parabolas cross 0.08 eV up, which is the classical barrier to capture without light. Any error in HSE06's gap passes into these energies. This capture is at the level (0/−1), 0.37 eV above the valence-band top and 0.35 eV below the conduction-band bottom. That isn't among the levels above, since the state at a charge of −1 misses being stable by 0.18 eV where it comes nearest. In that state, with one unpaired electron and 32% of the atoms' spin on one Pt, it has 6 Te at 2.68 to 3.17 Å, where Ge had 6 Te at 2.81 to 3.24 Å.", "Where Pt has a partly filled d or f shell, its levels are less sure, since its starting structures and spins come from semilocal functionals, and a hybrid too can misplace such a shell.", "At a charge of −2 it has moved so far that it is really an interstitial beside a vacancy."], "on DD-RSH-CAM": ["Our DFT code then relaxed the perfect cell and eight of the defect's structures in DD-RSH-CAM, on the same lattice but without dispersion forces. The perfect cell's atoms moved by up to 0.01 Å, which gained 0.01 eV, and the defect's structures were given the same moves beforehand. The valence-band top and the gap of 0.54 eV are DD-RSH-CAM's by our DFT code for the crystal's own cell, whose atoms were relaxed likewise, but on a k-mesh and with its symmetry kept. That narrowed the gap by 0.01 eV. DD-RSH-CAM's share of exact exchange falls from 100% at short range to 3% at long range, which is the inverse of the crystal's electronic permittivity, and is half way between at 0.4 Å.", "A carrier that is widely spread in r²SCAN isn't shown to be localised in the hybrid. In so small a cell such a hole's exchange with itself and the size correction tend to make its level too deep, and it may really be shallow. The levels beside a charge of 0 aren't settled.", "At each structure's end our DFT code searched for a lower electronic state, with the net spin free. The atoms were held in that search, so it can miss a state that is lower only once they have moved. For the states that count it found none more than 0.03 eV lower.", "With r²SCAN+rVV10, VASP also relaxed the states that are stable or nearly so in a larger supercell, of 100 atoms whose images lie 14.0 Å apart, and corrected them likewise. That changed their energies by −0.09 eV at +1, −0.04 eV at 0, +0.02 eV at −1, +0.08 eV at −2 and +0.20 eV at −4. In that cell they and the perfect crystal were last relaxed with four k-points in place of one, which by itself changed their energies by up to 0.19 eV, except that a state with a trapped or a widely spread carrier kept one, and takes that change from a state without it. One k-point had distorted the perfect crystal there, by 0.06 Å (root mean square), which the four undid. The first supercell keeps such a distortion, of 0.04 Å in r²SCAN+rVV10, so its structures are less sure. One more state was run in that cell, but at a charge of −3, a carrier that was held in the first cell didn't stay localised there by our test, which can be too strict, so its energy is less sure. DD-RSH-CAM wasn't run in that cell, and its energies at those charges are given the same changes. Any other charge takes the change of the nearest one that was repeated.", "As the Fermi level rises through the gap, the defect's charge seems to go from 0 to −2. (0/−2) isn't settled, and came out 0.09 eV above the valence-band top and 0.45 eV below the conduction-band bottom. It takes more than one electron at once, but there the charge −1 lies 0.08 eV higher by a hydrogen-like estimate, so near that a negative U isn't shown. No positive state was found to be stable in the gap (though the crossing (+1/0) lies only 0.20 eV inside the valence band).", "Counting from the valence-band top, the study from r²SCAN+rVV10's energies, in HSE06's gap of 0.7 eV, has (0/−2) at 0.18 eV; (−2/−4) at 0.69 eV. That puts (0/−2) 0.54 eV and (−2/−4) 0.03 eV below HSE06's conduction-band bottom. Not all of that study's levels are settled.", "At a charge of 0, it has 6 Te at 2.68 to 3.18 Å, where Ge had 6 Te at 2.82 to 3.22 Å. At a charge of −2, it has 3 Ge at 2.61 to 2.82 Å and 3 Te at 2.65 to 2.71 Å, where Ge had 6 Te at 2.82 to 3.22 Å (of which 3 Te are now 4.71 to 4.82 Å away), and lies 2.1 Å off the site.", "The defect's own relaxation in DD-RSH-CAM gained 0.02 eV at +2, 0.02 eV at +1, 0.02 eV at 0, 0.01 eV at −1, 0.02 eV at −2, 0.01 eV at −3 and 0.02 eV at −4.", "Where Pt has a partly filled d or f shell, its levels are less sure, since its starting structures and spins come from semilocal functionals, and a hybrid too can misplace such a shell.", "At a charge of −2 it has moved so far that it is really an interstitial beside a vacancy."]}, "run_times": ["HSE06 single point, with a search for lower states, in our DFT code (50 atoms): 11 s on one H200.", "HSE06 relaxation, with a search for lower states, in our DFT code (50 atoms): 14 s on one H200.", "HSE06 band edges of the host in our DFT code, 2 runs (2 atoms): 5 to 11 s each on 16 vCPUs (AMD EPYC, Intel Xeon).", "HSE06 relaxation of the host's own cell in our DFT code (2 atoms): 12 s on 8 vCPUs (AMD EPYC).", "HSE06 relaxation, with a search for lower states, in our DFT code, 8 runs (50 atoms): 357 to 1,329 s each on 8 vCPUs (AMD EPYC, Intel Xeon).", "DD-RSH-CAM single point, with a search for lower states, in our DFT code (50 atoms): 24 s on one H200.", "DD-RSH-CAM relaxation, with a search for lower states, in our DFT code (50 atoms): 16 s on one H200.", "DD-RSH-CAM band edges of the host in our DFT code, 2 runs (2 atoms): 7 to 8 s each on 16 vCPUs (AMD EPYC).", "DD-RSH-CAM relaxation of the host's own cell in our DFT code (2 atoms): 9 s on 8 vCPUs (AMD EPYC).", "DD-RSH-CAM relaxation, with a search for lower states, in our DFT code, 8 runs (50 atoms): 297 to 1,317 s each on 8 vCPUs (AMD EPYC, Intel Xeon).", "HSE06 single point, with a search for lower states, in our DFT code (50 atoms): 298 s on 8 vCPUs (Intel Xeon).", "HSE06 single point of a reference in our DFT code, 2 runs (1 to 2 atoms): 9 to 20 s each on 8 vCPUs (AMD EPYC).", "r²SCAN+rVV10 single point, with a search for lower states, in our DFT code, 4 runs (50 atoms): 86 to 310 s each on 8 vCPUs (AMD EPYC, Intel Xeon).", "r²SCAN+rVV10 single point of a reference in our DFT code, 2 runs (1 to 2 atoms): 3 to 4 s each on 8 vCPUs (AMD EPYC)."]}